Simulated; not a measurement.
{"formula": "FrVCl3", "space_group": "P6_3/mmc", "property": "Bader charges", "method": {"name": "r²SCAN+U+rVV10 (U = 1 eV on V), with Bader's analysis of the density", "program": "our DFT code", "known_error": "In our tests on over 100 crystals, our DFT code's and VASP's mean charges of an element differed by 0.01 e in the median, and by about 0.3 e at most, in perchlorates, where our DFT code's match a calculation with all the electrons."}, "notes": ["A Bader charge is not an oxidation state: in a salt it's usually smaller, and in an alloy it also counts how the atoms share the space.", "Our own script averages the atoms' charges, and gives any maximum of the density on a bond between two like atoms of a non-metal or metalloid to those atoms.", "The values leave out spin–orbit coupling.", "The remaining notes are on the crystal's structure and ground state.", "Nearly all the compounds of Fr from which the hull is built are copies of like elements' compounds, so a missing competing phase is likelier than usual.", "In our tests on five chlorides and bromides, the gap in r²SCAN with a U was up to 1.5 eV too narrow.", "r²SCAN+U+rVV10 can choose the wrong magnetic order, or give one to a crystal that really has none."], "values": {"mean_charges_e": {"Fr": 0.89, "V": 1.42, "Cl": -0.77}, "mean_basin_volumes_Å3": {"Fr": 40.1, "V": 11.0, "Cl": 29.2}}, "structure": {"cell": {"a": 7.288, "c": 6.029}, "sites": [["Fr", "2c", "1/3", "2/3", 0.25], ["V", "2a", 0, 0, 0], ["Cl", "6h", 0.8428, 0.6856, 0.25]], "relaxed_in": "r²SCAN+U+rVV10 (U = 1 eV on V)", "starting_structure": "a guess, made by putting other elements into another crystal's structure, with its cell estimated from like compounds, by learned potentials and a fit to DFT's volumes"}, "ground_state": {"method": "r²SCAN+U+rVV10", "program": "our DFT code", "energy_above_hull_meV_per_atom": 0, "magnetic_order": "antiferromagnetic"}, "run_times": {"this_property": ["Our DFT code, r²SCAN+U+rVV10 single point with Bader charges (20 atoms, 90 k-points, spin-polarised): 26 s on 16 vCPUs (AMD EPYC)."]}}